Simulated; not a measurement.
{"formula": "YNiAs", "space_group": "P-6m2", "property": "orbital make-up of the electronic states", "method": {"name": "r²SCAN, with Löwdin's projections of the states", "program": "our DFT code", "known_error": "In our tests on 61 crystals, our DFT code and VASP agreed within 0.05 eV on a centre and 1 point on a share nine times in ten, but another choice of orbitals often changes a share by 10 to 60% of itself, and typically moves a centre by 0.1 eV, or by 0.3 for an early metal's d and 0.7 for a metal's p."}, "notes": ["Our DFT code projects the states on free atoms' orbitals, made orthogonal by Löwdin's method, and our own script averages over energy, so counts and shares are approximate.", "A shell's centre is the mean energy of the middle 80% of its filled states, over all its element's atoms, and its marks are the means around their 10% and 90% points. Its count includes its share of the bonds, so a formally empty shell has one too.", "Energies are from the Fermi level, and states are counted down to −12 eV, or −17 for Y 4d, As 4s and As 4p. A shell may have gaps between its marks, so its centre is a mean and needn't be a level. Weight in a distant band can pull a mark far out, and the centre too.", "Densities of states are of both spins, and are converged to about 5%, except beside narrow peaks and in dips. Those at the Fermi level are averaged over about 0.1 eV, so beside a steep edge they take in its tail.", "The rest of the states lies in shells that aren't named, such as most elements' outer s, or in no orbital, as between the atoms. Most metals' empty p shells aren't projected on, so their neighbours' counts and shares take in part of that weight.", "The d shell of Y is wide enough to take in part of the neighbours' states, so its weight in the filled states and at the Fermi level can be too high."], "caution": "The crystal's structure or ground state is in some doubt; see the notes after the results.", "values": {"filled_shells": {"Y 4d": {"electrons_per_atom": 2.1, "centre_eV": -2.68, "lower_mark_eV": null, "upper_mark_eV": -0.4}, "Ni 3d": {"electrons_per_atom": 8.9, "centre_eV": -1.79, "lower_mark_eV": -3.5, "upper_mark_eV": -0.8}, "As 4s": {"electrons_per_atom": 1.5, "centre_eV": -11.67, "lower_mark_eV": -12.2, "upper_mark_eV": -9.4}, "As 4p": {"electrons_per_atom": 4.0, "centre_eV": -3.75, "lower_mark_eV": -5.5, "upper_mark_eV": -0.9}}, "states_at_the_fermi_level_per_eV_per_atom": 0.48, "mean_states_per_eV_per_atom_in_ranges_from_the_fermi_level": {"−1.5 to 0 eV": 1.05, "−0.3 to 0 eV": 0.55, "0 to 0.3 eV": 0.39, "0 to 1.5 eV": 0.4}, "shares_at_the_fermi_level_percent": {"Y 4d": 42, "Ni 3d": 32, "As 4p": 14, "As 4s": 1, "the rest": 12}, "states_at_the_fermi_level_per_eV_per_atom_of_its_element": {"Y 4d": 0.6, "Ni 3d": 0.46, "As 4s": 0.009, "As 4p": 0.21}}, "structure": {"cell": {"a": 4.008, "c": 3.933}, "sites": [["Y", "1a", 0, 0, 0], ["Ni", "1d", "1/3", "2/3", 0.5], ["As", "1f", "2/3", "1/3", 0.5]], "relaxed_in": "r²SCAN", "starting_structure": "a calculated one from the Materials Project"}, "ground_state": {"method": "r²SCAN", "program": "our DFT code", "energy_above_hull_meV_per_atom": 44, "magnetic_order": "none"}, "notes_on_the_results": {"notes": ["Part of Y 4d lies far down, among the s bands, which pull its lower mark down to −8.4 eV, so that isn't given as a value.", "Within 1.5 eV of the Fermi level the density of states, per eV and atom and averaged over about 0.1 eV, is highest (1.89) at −1.30 eV. It stays above half of that from −2.18 to −0.73 eV, which reaches beyond those 1.5 eV. Within 1.5 eV of the Fermi level it is lowest (0.28) at the upper end of that range.", "The remaining notes are on the crystal's structure and ground state.", "Another structure of this formula, one built by analogy with a form of DyNiAs, in space group P6_3/mmc, lies 5 meV per atom below the crystal."]}, "run_times": {"this_property": ["Our DFT code, r²SCAN single point with density of states (3 atoms, 900 k-points, 6,137-point k-mesh for the density of states): 26 s on 4 vCPUs (AMD EPYC)."]}}